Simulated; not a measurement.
{"formula": "LiSr3TaO6", "space_group": "R-3c", "property": "orbital make-up of the electronic states", "method": {"name": "r²SCAN, with Löwdin's projections of the states", "program": "our DFT code", "known_error": "In our tests on 61 crystals, our DFT code and VASP agreed within 0.05 eV on a centre and 1 point on a share nine times in ten, but another choice of orbitals often changes a share by 10 to 60% of itself, and typically moves a centre by 0.1 eV, or by 0.3 for an early metal's d and 0.7 for a metal's p."}, "notes": ["Our DFT code projects the states on free atoms' orbitals, made orthogonal by Löwdin's method, and our own script averages over energy, so counts and shares are approximate.", "A shell's centre is the mean energy of the middle 80% of its filled states, over all its element's atoms, and its marks are the means around their 10% and 90% points. Its count includes its share of the bonds, so a formally empty shell has one too.", "What a shell has below the lowest energy that is counted, as in the 2s bands of N, O and F, is left out, so its count can be short.", "Energies are from the valence-band top, and states are counted down to −12 eV. A shell may have gaps between its marks, so its centre is a mean and needn't be a level. Weight in a distant band can pull a mark far out, and the centre too.", "The shares of the highest filled and the lowest empty state are means over any states that are degenerate with them. Those within 0.3 eV can differ, since a flatter band nearby can outweigh that state.", "The rest of the states lies in shells that aren't named, such as most elements' outer s, or in no orbital, as between the atoms. Most metals' empty p shells aren't projected on, so their neighbours' counts and shares take in part of that weight.", "The empty d shell of Sr is projected on for the shares, and not for the counts.", "The d shell of Sr is wide enough to take in part of the neighbours' states, so its weight in the filled states can be too high.", "These states are calculated without spin–orbit coupling, which would split Ta 5d.", "The remaining notes are on the crystal's structure and ground state.", "In a wide-gap oxide of Ti, V, Nb, Ta, Mo or W, the gap in r²SCAN is typically 0 to 15% below the measured edge of absorption, by our tests."], "structure": {"cell": {"a": 9.81, "c": 11.176}, "sites": [["Li", "6a", 0, 0, 0.25], ["Sr", "18e", 0.3521, 0, 0.25], ["Ta", "6b", 0, 0, 0], ["O", "36f", 0.0246, 0.1761, 0.3957]], "relaxed_in": "r²SCAN", "starting_structure": "a calculated one from the Materials Project"}, "values": {"filled_shells": {"Ta 5d": {"electrons_per_atom": 2.4, "centre_eV": -3.11, "lower_mark_eV": -3.5, "upper_mark_eV": -2.7}, "O 2p": {"electrons_per_atom": 5.2, "centre_eV": -1.54, "lower_mark_eV": -3.2, "upper_mark_eV": -0.3}}, "shares_within_0.3_eV_of_the_valence_band_top_percent": {"O 2p": 96, "Sr 4d": 2, "the rest": 2}, "shares_within_0.3_eV_of_the_conduction_band_bottom_percent": {"Ta 5d": 47, "Sr 4d": 36, "O 2p": 11, "the rest": 6}, "shares_of_the_highest_filled_state_percent": {"O 2p": 97, "Sr 4d": 1, "the rest": 2}, "shares_of_the_lowest_empty_state_percent": {"Sr 4d": 43, "Ta 5d": 42, "O 2p": 9, "the rest": 6}}, "ground_state": {"method": "r²SCAN", "program": "our DFT code", "energy_above_hull_meV_per_atom": 0, "magnetic_order": "none"}, "run_times": {"this_property": ["Our DFT code, r²SCAN single point with density of states, 2 runs (22 atoms, 4×4×4 k-mesh, 8×8×8 k-mesh for the density of states): 20 to 22 s each on 16 vCPUs (AMD EPYC).", "Of these, the runs added for the analysis of the shells (methods run: r²SCAN) used 5.3 vCPU-minutes.", "Of these, the runs added for the analysis of the band edges (methods run: r²SCAN) used 5.9 vCPU-minutes.", "A calculation may also rest on runs that weren't added for it."]}}